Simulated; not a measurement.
{"formula": "Ca2Ni2Zn", "space_group": "C2/c", "property": "optical response and colour of a metal", "method": {"name": "r²SCAN", "program": "dft", "known_error": "In our tests on 21 metals, its reflectance near 633 nm missed the measured one by 4 percentage points in the median, but by 19 to 28 in copper, TiN and AuAl₂, and in an earlier test by 38 in VN."}, "notes": ["The spectrum is that of independent particles, without local fields or spin–orbit coupling. The free electrons' damping isn't calculated, but taken as 0.1 eV. The transitions between bands are smeared by 0.1 eV, and their lifetimes, which would smooth peaks and dips, are left out.", "A reflectance is a flat surface's at normal incidence, and the colour is that of its mirror reflection in daylight. They and ε are means over polarisations. The film is free-standing and has that mean ε, and the sunlight is AM1.5G. The sphere is far smaller than the wavelength, and a value for a range is a mean over photon energy. The dip is the lowest clear local minimum from 390 to 750 nm, and its place is only rough.", "The lowest plasmon is taken as the first energy at which ε₁ rises through zero with an ε₂ under 2, or under 5 if that zero is sharp. The strongest peak of energy loss can lie far higher."], "structure": {"cell": {"a": 9.271, "b": 5.524, "c": 7.607, "beta": 102.6}, "sites": [["Ca", "8f", 0.1486, 0.1372, 0.1471], ["Ni", "8f", 0.1367, 0.3598, 0.5054], ["Zn", "4e", 0, 0.6099, 0.25]], "relaxed_in": "r²SCAN", "starting_structure": "a calculated one from the Alexandria database"}, "values": {"unscreened_plasma_energy_of_free_electrons_eV": 3.2, "least_unscreened_plasma_energy_over_polarisations_eV": 2.8, "polarisation_of_plasmon_and_onset": "in the direction in which the crystal conducts best", "lowest_plasmon_eV": 6.06, "interband_onset_eV": null, "reflectance_percent": {"450 nm": 54, "550 nm": 58, "633 nm": 60, "650 nm": 59}, "permittivity_at_633_nm": {"ε1": -6.6, "ε2": 19}, "dip_in_reflectance": {"wavelength_nm": 400, "reflectance_percent": 50}, "interband_ε2": {"0.5 eV": 71, "0.75 eV": 39, "1 eV": 30, "1.25 eV": 27, "1.5 eV": 24, "2 eV": 18, "3 eV": 8.5, "5 eV": 2.9}, "plasmonic_quality_−ε1/ε2_at_633_nm": 0.35, "colour_CIELAB": {"L*": 81, "a*": 0, "b*": 4, "C*": 4}, "sunlight_absorbed_by_an_opaque_piece_percent": 40, "daylight_through_a_10_nm_film_percent": 29, "width_of_hyperbolic_range_eV": 0.0, "absorption_of_a_small_sphere_in_water_um2_per_um3": {"400 to 700 nm": 21, "700 to 1350 nm": 5.8}, "mean_interband_ε2_from_800_to_2500_nm": 35}, "ground_state": {"method": "r²SCAN", "program": "dft", "energy_above_hull_meV_per_atom": 6, "magnetic_order": "none"}, "notes_on_the_results": {"notes": ["The free electrons' plasma energy is 3.20 eV (3.8 at 31° from c, 2.9 along b and 2.8 at 43° from a). The plasmon is given for light polarised in the direction in which the crystal conducts best. With the transitions between bands, the lowest plasmon lies at 6.06 eV, where that polarisation's ε₁ rises through zero and ε₂, with the free electrons' part, is 1.9.", "For light polarised in the direction in which the crystal conducts best, the ε₂ of the transitions between bands is already over 1 at 0.3 eV, the lowest energy that is looked at, so no onset is given. A clear window, in which it stays under 1 just above the plasmon, is looked for only where the plasmon lies under 5 eV.", "At 633 nm, by axis, ε is −12 + 21i at 34° from c, −6.4 + 20i at 46° from a and −1.1 + 16i along b. Depending on the polarisation, the reflectance runs from 51 to 67%, a contrast of 16 points.", "Between 0.5 and 5 eV, a small sphere of it in water absorbs with its most prominent peak at 4.92 eV, where its cross-section for each volume is 151 μm² per μm³ and ε is −2.3 + 2.2i for the polarisation that absorbs most. The sphere's plasmon needs ε₁ near −3.5 and a small ε₂.", "From 7.23 eV to 8 eV, the highest that is looked at, ε₁ is negative for one polarisation and positive for another, and that is the widest of several such stretches. But to count as hyperbolic it has to be larger in size than ε₂ in both, and no such range is 0.05 eV wide. Within that stretch it comes nearest at 7.80 eV, where ε is −0.56 + 2.3i nearly perpendicular to the ab plane and 0.47 + 2.4i at 3° from a.", "The remaining notes are on the crystal's structure and ground state.", "The crystal lies 6 meV per atom above another structure of this formula, one from OQMD in space group Immm."]}, "run_times": {"this_property": ["r²SCAN single point with independent-particle optics (10 atoms, 300 k-points, 150-point k-mesh for the optics, 165 bands, k·p interpolation between the k-points): 6.1 min on 4 vCPUs (Intel Xeon)."]}}